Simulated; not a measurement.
{"formula": "LaSc5Al4", "space_group": "P4/mmm", "property": "Bader charges", "method": {"name": "r²SCAN, with Bader's analysis of the density", "program": "our DFT code", "known_error": "In our tests on over 100 crystals, our DFT code's and VASP's mean charges of an element differed by 0.01 e in the median, and by about 0.3 e at most, in perchlorates, where our DFT code's match a calculation with all the electrons."}, "notes": ["Sites are numbered by element in the order of the structure's list, and are given only where an element's atoms differ by 0.05 e or more.", "A Bader charge is not an oxidation state: in a salt it's usually smaller, and in an alloy it also counts how the atoms share the space.", "Our own script averages the atoms' charges, and gives any maximum of the density on a bond between two like atoms of a non-metal or metalloid to those atoms.", "Electrons between the atoms, as in an electride, count as an atom's unless the density has a maximum there."], "structure": {"cell": {"a": 3.373, "c": 18.873}, "sites": [["La", "1a", 0, 0, 0], ["Sc", "1d", 0.5, 0.5, 0.5], ["Sc", "2h", 0.5, 0.5, 0.1402], ["Sc", "2h", 0.5, 0.5, 0.3216], ["Al", "2g", 0, 0, 0.2301], ["Al", "2g", 0, 0, 0.4107]], "relaxed_in": "r²SCAN", "starting_structure": "a calculated one from the Alexandria database"}, "values": {"mean_charges_e": {"La": -0.16, "Sc": 1.16, "Al": -1.41}, "charges_of_unlike_sites_e": {"Sc1": 1.28, "Sc2": 0.98, "Sc3": 1.29, "Al1": -1.52, "Al2": -1.3}, "mean_basin_volumes_Å3": {"La": 34.5, "Sc": 14.3, "Al": 27.2}}, "ground_state": {"method": "r²SCAN", "program": "our DFT code", "energy_above_hull_meV_per_atom": 48, "magnetic_order": "none"}, "run_times": {"this_property": ["Our DFT code, r²SCAN single point with Bader charges (10 atoms, 484 k-points): 18 s on 4 vCPUs (AMD EPYC)."]}}